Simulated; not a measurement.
{"formula": "SrIr2B2", "space_group": "Fddd", "property": "Seebeck coefficient against doping and temperature", "of": {"carriers": "electrons"}, "method": {"name": "Boltzmann equation at a constant relaxation time, on r²SCAN's bands with spin–orbit coupling", "program": "The DFT code and BoltzTraP2 26.3.1", "known_error": "In our tests on six undoped semimetals at 300 K, it had the wrong sign in four, and missed the measured coefficients by 9 to 177 μV/K. In later tests with the DFT code on ScAs and WSi₂, whose bands overlap by over 1 eV, it had the right signs, and missed their small coefficients by up to 7 μV/K. Our only test on a doped crystal whose bands overlap by over 0.1 eV in r²SCAN was Cu₃SbSe₄, which is really a semiconductor, and there it missed measured coefficients by up to 340 μV/K."}, "notes": ["BoltzTraP2 interpolated the bands from 834 k-points that symmetry leaves distinct, and misses further points near the edges by about 4 meV.", "Each mass is that of one parabolic band with as many electrons and the same conductivity or Seebeck coefficient. Those are of the electrons alone, and count the undoped crystal's own among them.", "The values without an axis are for grains of all orientations side by side.", "While one sign of carrier conducts, the coefficient depends on how the relaxation time changes with energy, and not on its length. The second set of values has scattering in proportion to the density of states, which in doped crystals missed measurements by more, nearly always falling short, and sometimes had the wrong sign. Among undoped semimetals it had the measured sign in CoSi, NbP, NbAs, TaAs and ScAs, but on r²SCAN's bands not in Fe₂VAl.", "Doping only moves the Fermi level in the static crystal's bands, which is crude at 10²¹ per cm³. Phonon drag and polarons are left out, and whether the crystal can be so doped or so heated isn't calculated."], "caution": "Some of these results are doubtful; see the notes after them.", "values": {"net_doping_per_cm3": [1e+18, 1e+19, 1e+20, 1e+21], "seebeck_coefficient_microvolt_per_K": {"300 K": [17, 17, 16, 10], "600 K": [30, 30, 29, 12], "900 K": [33, 33, 32, 11]}, "seebeck_coefficient_with_scattering_by_density_of_states_microvolt_per_K": {"300 K": [5, 5, 5, -6], "600 K": [9, 9, 7, -11], "900 K": [11, 10, 9, -5]}, "seebeck_coefficient_by_axis_microvolt_per_K": {"a": {"300 K": [-11, -11, -11, -11], "600 K": [-22, -22, -23, -26], "900 K": [-36, -36, -37, -43]}, "b": {"300 K": [19, 19, 19, 18], "600 K": [36, 36, 36, 28], "900 K": [45, 45, 44, 34]}, "c": {"300 K": [53, 53, 53, 49], "600 K": [89, 89, 90, 75], "900 K": [102, 102, 102, 80]}}, "conductivity_over_relaxation_time_1e18_per_ohm_m_s": {"300 K": [100, 100, 98, 84], "600 K": [100, 100, 100, 89], "900 K": [110, 110, 110, 97]}, "conductivity_over_relaxation_time_by_axis_1e18_per_ohm_m_s": {"a": {"300 K": [93, 93, 94, 110], "600 K": [94, 95, 96, 110], "900 K": [98, 98, 99, 120]}, "b": {"300 K": [150, 150, 140, 120], "600 K": [150, 150, 150, 120], "900 K": [150, 150, 150, 130]}, "c": {"300 K": [60, 60, 56, 31], "600 K": [66, 66, 63, 37], "900 K": [74, 73, 70, 48]}}, "undoped_seebeck_coefficient_microvolt_per_K": {"300 K": 17, "600 K": 30, "900 K": 33}, "undoped_seebeck_coefficient_with_scattering_by_density_of_states_microvolt_per_K": {"300 K": 5, "600 K": 9, "900 K": 11}, "undoped_seebeck_coefficient_by_axis_microvolt_per_K": {"a": {"300 K": -11, "600 K": -22, "900 K": -36}, "b": {"300 K": 19, "600 K": 36, "900 K": 45}, "c": {"300 K": 53, "600 K": 89, "900 K": 102}}, "undoped_conductivity_over_relaxation_time_1e18_per_ohm_m_s": {"300 K": 100, "600 K": 100, "900 K": 110}, "undoped_conductivity_over_relaxation_time_by_axis_1e18_per_ohm_m_s": {"a": {"300 K": 93, "600 K": 94, "900 K": 98}, "b": {"300 K": 150, "600 K": 150, "900 K": 150}, "c": {"300 K": 60, "600 K": 66, "900 K": 74}}, "undoped_carriers_of_each_sign_per_cm3": {"300 K": 8.9e+20, "600 K": 9.4e+20, "900 K": 1e+21}, "fermi_level_above_the_conduction_band_bottom_eV": {"300 K": [0.36, 0.36, 0.37, 0.45], "600 K": [0.36, 0.36, 0.37, 0.46], "900 K": [0.37, 0.37, 0.38, 0.46]}, "conductivity_mass_in_electron_masses": {"300 K": [0.52, 0.53, 0.53, 0.58], "600 K": [0.54, 0.54, 0.55, 0.6], "900 K": [0.57, 0.57, 0.58, 0.63]}, "seebeck_mass_in_electron_masses": {"300 K": [0.82, 0.82, 0.82, 0.78], "600 K": [0.83, 0.83, 0.83, 0.84], "900 K": [0.88, 0.88, 0.88, 0.93]}, "overlap_of_these_bands_eV": 0.53}, "structure": {"origin_choice": 2, "cell": {"a": 6.064, "b": 9.42, "c": 10.707}, "sites": [["Sr", "8a", 0.125, 0.125, 0.125], ["Ir", "16g", 0.125, 0.125, 0.4941], ["B", "16f", 0.125, 0.4512, 0.125]], "relaxed_in": "r²SCAN", "starting_structure": "a measured one from the Crystallography Open Database"}, "ground_state": {"method": "r²SCAN", "program": "dft", "energy_above_hull_meV_per_atom": 0, "magnetic_order": "none"}, "notes_on_the_results": {"notes": ["The undoped crystal's own electrons and holes change the coefficient by 10 μV/K or more up to 10²¹ per cm³ at 300 K, up to 10²¹ at 600 K and up to 10²¹ at 900 K, and the second set's often at heavier doping and lower temperature too. Those values, of which some even have their sign reversed, hang on the overlap, and on giving electrons and holes the same relaxation time. r²SCAN can close a real gap. HSE06 gives these bands no gap.", "The bands have an overlap of 0.53 eV, against an overlap of 0.62 eV without spin–orbit coupling. A narrow gap or an overlap can change much with the method, and these results with it.", "Within 0.3 eV of their bottom, the conduction bands have minima at a point near k = (0, 0.07, 1) (2 valleys). Here k is in the reciprocal axes of the conventional cell. Valleys with a barrier of under 15 meV between them count as one.", "If the real crystal has a gap, even HSE06 may leave it too narrow or closed, since the structure was relaxed without one, which can move the bonds that set it.", "The undoped values hang on the overlap, and the coefficient above all on the assumption that electrons and holes have the same relaxation time.", "No doping that was calculated gives the coefficient the carriers' own sign, so they have no power factor."]}, "run_times": {"this_property": ["r²SCAN+SOC single point with band energies, 4 runs (10 atoms, 360 k-points): from 25 s (bands at 57 k-points) to 51 s (bands at 260 k-points) on 16 vCPUs (AMD EPYC), summing to 2.9 min.", "BoltzTraP2, band interpolation and Boltzmann transport (10 atoms, 8 bands, 834 irreducible k-points): 29 s on 4 vCPUs (AMD EPYC).", "BoltzTraP2, band interpolation and search for valleys (10 atoms, 8 bands, 834 irreducible k-points): 28 s on 4 vCPUs (AMD EPYC).", "Together these used 49 vCPU-minutes."]}}